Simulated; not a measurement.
{"formula": "SrCu2O4", "space_group": "I4_1/a", "property": "relaxed structure and formation energy", "method": {"name": "r²SCAN", "program": "dft", "known_error": "On oxides and halides in our tests, it missed measured formation enthalpies by 0.07 eV per atom and volumes by 1% on average. Its competing phases and elements may have used any of our builds. Put on one zero, their energies agreed within 0.13 meV per atom in nine of ten, but about one magnetic run in fifty ended in another state."}, "notes": ["A learned potential took the relaxation's first steps, and DFT finished it. No distortion of lower symmetry was looked for, except any that an order of spins or orbitals brings, so the crystal may be unstable against one.", "The hull is built from a list of measured and predicted phases of these elements, in the same method. Most of those were relaxed by a learned potential and then loosely by DFT, which in a few left the potential's cell as it was.", "In our tests the cohesive energies of 22 transition metals missed by 0.4 eV per atom on average, and a compound carries its elements' errors in proportion.", "The formation energy is relative to fcc Sr (ferromagnetic in r²SCAN, unlike the real metal; the moments lower that metal by about 8 meV per Sr atom), fcc Cu and O₂ molecules.", "Our list of phases has no other structure of this formula, so none was compared.", "In our tests on oxides and fluorides of Cu or Ag that is beyond divalent, the gap in r²SCAN was typically 45 to 65% narrower than HSE06's, which may itself be too wide."], "values": {"formation_energy_eV_per_atom": -1.467, "energy_above_hull_meV_per_atom": 0, "cohesive_energy_eV_per_atom": 4.46, "band_gap_eV": 1.02, "gap_is_direct": true, "least_direct_gap_eV": 1.02, "density_g_per_cm3": 5.52, "volume_Å3_per_atom": 11.98, "magnetic_order": "none", "dimensions_of_bonding": 3, "is_polar": false, "nearest_neighbours_Å": {"Cu–O": 1.83, "Sr–O": 2.54}, "neighbours": {"Sr": "8 O (4 at 2.54 and 4 at 2.60 Å)", "Cu": "4 O at 1.83 Å [CuO₄ square]", "O": "2 Cu at 1.83 Å (119° apart) and 2 Sr at 2.54 and 2.60 Å"}, "shortest_distances_of_other_pairs_Å": {"Cu–Cu": 2.98, "Sr–Cu": 3.53, "Sr–Sr": 3.8}, "lowest_mixture_of_other_formulas": [{"formula": "Sr3Cu4O8", "space_group": "P-1", "share_of_atoms": 0.714, "formation_energy_eV_per_atom": -1.717, "structure_is_from": "our own calculations"}, {"formula": "Cu3O4", "space_group": "P2_1/c", "share_of_atoms": 0.222, "formation_energy_eV_per_atom": -0.668, "structure_is_by_analogy": true}, {"formula": "O2", "space_group": "C2/m", "share_of_atoms": 0.064, "formation_energy_eV_per_atom": -0.028, "structure_is_from": "the Materials Project"}], "energy_above_that_mixture_meV_per_atom": -90}, "structure": {"origin_choice": 2, "cell": {"a": 5.954, "c": 9.464}, "sites": [["Sr", "4a", 0, 0.25, 0.125], ["Cu", "8d", 0, 0, 0.5], ["O", "16f", 0.1426, 0.0103, 0.3283]], "relaxed_in": "r²SCAN", "before_relaxation": {"source": "a calculated one, made by putting other elements into a structure from the Materials Project or the Crystallography Open Database and relaxing it with the learned potential PET-OMat", "space_group": "I4_1/a", "origin_choice": 2, "cell": {"a": 6.029, "c": 9.554}, "sites": [["Sr", "4a", 0, 0.25, 0.125], ["Cu", "8d", 0, 0, 0.5], ["O", "16f", 0.1438, 0.0117, 0.3277]]}}, "notes_on_the_results": {"notes": ["Through its 8 O, Sr shares edges with 4 Sr and 4 Cu, and corners with 8 Cu. Through its 4 O, Cu shares edges with 2 Sr, and corners with 4 Sr and 4 Cu (Cu–O–Cu 119°).", "The relaxed crystal is itself among the listed phases, one built by analogy with a form of CaCu₂O₄.", "No lower state came from starting with parallel or opposed spins.", "The band gap is direct, at Γ. The valence bands are as high at a point near k = (0.1, 0.46, 0.22), to within 0.01 eV. Here k is in the reciprocal axes of the conventional cell."]}, "run_times": {"relaxation_and_ground_state": ["The learned potential PET-MAD, first guess at the structure, which DFT may not use (14 atoms): 16 s on 4 vCPUs (AMD EPYC).", "r²SCAN single point, 4 runs (14 atoms): from 8 s (4×4×4 k-mesh, light settings) to 17 s (4×4×4 k-mesh, spin-polarised, light settings) on 4 vCPUs (AMD EPYC), summing to 55 s.", "r²SCAN relaxation (14 atoms, 4×4×4 k-mesh, 5 steps): 10 s on 4 vCPUs (AMD EPYC).", "r²SCAN single point with band energies, 2 runs (14 atoms, 4×4×4 k-mesh): 11 s (bands at 21 k-points) and 19 s (bands at 63 k-points) on 4 vCPUs (AMD EPYC).", "Together these used 7.4 vCPU-minutes."]}}